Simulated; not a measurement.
{"material": "SrCu5", "space_group": "P6/mmm (191)", "method": "Plane-wave PAW DFT in our DFT code, on a perfect, fully ordered crystal, which may really be disordered, or stable only at another pressure or temperature. The main method, r²SCAN, relaxed it at 0 K within its space group, and searched its primitive cell for a lower electronic or magnetic state. Its Fermi surface is in r²SCAN, PBEsol, LAK (the meta-GGA of Lebeda, Aschebrock and Kümmel), HSE06 and r²SCAN with spin–orbit coupling, all from that structure and any moments, with no further search. Spin–orbit coupling is left out unless it's named. The interpolated bands were cut into sheets at a row of energies, for a thermal mean at 295 K, and Chambers's formula was summed over the electrons' semiclassical orbits on them, without magnetic breakdown. Except in any section on phonons, the scattering isn't calculated. Every state is assumed to have either the same mean free path λ or the same relaxation time, whose size then cancels from the weak-field Hall coefficient. In r²SCAN, PBEsol, LAK, HSE06 and r²SCAN with spin–orbit coupling the sheets are the program's coarser ones, since the run with the usual ones failed. The Hall tensors for assumed scattering in r²SCAN, PBEsol, LAK, HSE06 and r²SCAN with spin–orbit coupling, at 295 K, and any bands' parts of them, come instead from further runs, in which our own code summed the weak-field limit of Chambers's formula over the sheets' triangles, with no orbits. Those sheets were cut at the usual accuracy, though in PBEsol, LAK, HSE06 and r²SCAN with spin–orbit coupling without the program's optional refinement.", "definitions": "The Hall tensor R is that of E = (R B) × J, and is negative for electrons. Its mean is a third of its trace. The Hall density is 1/|eR|, from that mean, and counts the carriers only for a single round pocket. ρλ is the resistivity times an equal path, and its mean is that of the mean conductivity. The Hall mobility is the size of the mean R over the mean resistivity, so in an anisotropic metal it mixes directions. It's left out where the anisotropy is extreme, or puts it above the mobility for every choice of axes. The ballistic conductance is per area of the named plane. x lies along a, y in the plane of a and b, and z at right angles to both.", "tests": "Our tests, as shares of a Hall tensor's largest component (or of 0.5e-10 m³/C, if that is more), for assumed scattering: in the main method, finer meshes and sheets moved about 4,000 metals' tensors at 0 K by a median 0.3%, about one in 100 by over 10%, and the worst by 56%. Our own sum over the triangles stands in for the orbits where the usual sheets failed, where ρλ differs over tenfold between directions, or where the tensors at 0 and 295 K lie very far apart. In PBEsol, VASP with BoltzTraP2 repeated 131 cells of up to 8 atoms within a median 2.5% for equal paths and 5% for equal times, though a tenth were over about 20% off, and the worst 73%. The finer settings moved the mean transverse magnetoresistance at 100 T nm by a median 0.3% of itself and up to 20%, where it's over 0.001%. HSE06's k-mesh is twice as coarse as the others', and neither it nor the phonons' meshes were tested.", "lab_check": "Our Hall coefficients missed their lab check, which was fixed beforehand for equal paths. In 15 nonmagnetic compounds at room temperature, two of them silicides and none an aluminide, the main method's differed from the measured ones by a median 59%, with one sign wrong, and 5 of 14 elements' signs were wrong too. For equal times the compounds' differed by 57%, with no sign wrong. With the phonons' own scattering they differed by 39%, with no sign wrong, in the 14 that gave a value. Most of the measurements are of films or were read off figures, and three doubtful ones were left out. Other studies of three of our worst misses, which we looked for only afterwards, differ from those used by up to tenfold and lie nearer to ours, so these figures may overstate our errors up to twofold.", "series": ["Crystals in P6/mmm with 2+3 Cu and 1 X in the primitive cell: Hall coefficients", "Crystals in P6/mmm with 1 Sr and 2+3 X in the primitive cell: Hall coefficients"], "doubts": ["Some of these results are doubtful; see the notes after them."], "with_the_phonons'_scattering": "Its phonons weren't calculated, so its stability is unchecked too.", "Hall_coefficient_at_295_K_for_assumed_scattering_1e-10_m3_C": {"r²SCAN": {"equal_mean_free_paths": {"field along a": -0.351, "field along c": -2.71, "mean": -1.14}, "equal_relaxation_times": {"field along a": 0.24, "field along c": -2.92, "mean": -0.815}}, "PBEsol": {"equal_mean_free_paths": {"field along a": -0.165, "field along c": -2.52, "mean": -0.95}, "equal_relaxation_times": {"field along a": 0.579, "field along c": -2.62, "mean": -0.488}}, "LAK": {"equal_mean_free_paths": {"field along a": -0.337, "field along c": -2.76, "mean": -1.15}, "equal_relaxation_times": {"field along a": 0.361, "field along c": -2.82, "mean": -0.698}}, "HSE06": {"equal_mean_free_paths": {"field along a": -0.365, "field along c": -2.8, "mean": -1.18}, "equal_relaxation_times": {"field along a": 0.103, "field along c": -3.07, "mean": -0.956}}, "r²SCAN with spin–orbit coupling": {"equal_mean_free_paths": {"field along a": -0.42, "field along c": -2.76, "mean": -1.2}, "equal_relaxation_times": {"field along a": 0.187, "field along c": -2.97, "mean": -0.867}}}, "its_mean_for_equal_paths": {"sign": "All 5 methods with a value have it negative, though they share that assumption.", "range_across_methods_1e-10_m3_C": 0.25, "as_percent_of_their_mean_size": 22.0}, "from_that_mean": {"r²SCAN": {"sign": "as of electrons", "Hall_density_1e22_per_cm3": 5.49, "Hall_density_per_atom": 0.859, "Hall_mobility_for_each_nm_of_path_cm2_V_s": 1.06}, "PBEsol": {"sign": "as of electrons", "Hall_density_1e22_per_cm3": 6.57, "Hall_density_per_atom": 1.03, "Hall_mobility_for_each_nm_of_path_cm2_V_s": 0.903}, "LAK": {"sign": "as of electrons", "Hall_density_1e22_per_cm3": 5.45, "Hall_density_per_atom": 0.852, "Hall_mobility_for_each_nm_of_path_cm2_V_s": 1.09}, "HSE06": {"sign": "as of electrons", "Hall_density_1e22_per_cm3": 5.31, "Hall_density_per_atom": 0.831, "Hall_mobility_for_each_nm_of_path_cm2_V_s": 1.09}, "r²SCAN with spin–orbit coupling": {"sign": "as of electrons", "Hall_density_1e22_per_cm3": 5.2, "Hall_density_per_atom": 0.814, "Hall_mobility_for_each_nm_of_path_cm2_V_s": 1.11}}, "by_band_in_r²SCAN_for_equal_paths": {"about": "The bands near the Fermi level, upwards in energy, but for those with next to no part. Two that a screw axis sticks together on a face of the zone count as one.", "bands": [{"percent_of_the_conductivity": 6.9, "part_of_the_mean_Hall_coefficient_1e-10_m3_C": 0.865}, {"percent_of_the_conductivity": 75.6, "part_of_the_mean_Hall_coefficient_1e-10_m3_C": -0.558}, {"percent_of_the_conductivity": 17.5, "part_of_the_mean_Hall_coefficient_1e-10_m3_C": -1.44}]}, "magnetoresistance": {"about": "The rise of the resistivity in a field, in % and to no finer than 0.001, for equal paths. It depends only on the field times the path. A mean is over fields and currents along x, y and z. These values have no lab check.", "transverse_mean": {"r²SCAN": {"100 T nm": 2.7, "1000 T nm": 55.0}, "PBEsol": {"100 T nm": 2.7, "1000 T nm": 55.0}, "LAK": {"100 T nm": 2.8, "1000 T nm": 56.0}, "HSE06": {"100 T nm": 2.5, "1000 T nm": 52.0}, "r²SCAN with spin–orbit coupling": {"100 T nm": 2.6, "1000 T nm": 55.0}}, "longitudinal_mean": {"r²SCAN": {"100 T nm": 1.3, "1000 T nm": 22.0}, "PBEsol": {"100 T nm": 1.3, "1000 T nm": 22.0}, "LAK": {"100 T nm": 1.3, "1000 T nm": 21.0}, "HSE06": {"100 T nm": 1.2, "1000 T nm": 21.0}, "r²SCAN with spin–orbit coupling": {"100 T nm": 1.2, "1000 T nm": 21.0}}, "in_r²SCAN_at_100_T_nm": {"field along x": {"current along x": 1.5, "current along y": 3.4, "current along z": 2.2}, "field along y": {"current along x": 3.3, "current along y": 1.8, "current along z": 2.3}, "field along z": {"current along x": 2.5, "current along y": 2.5, "current along z": 0.55}}}, "Fermi_surface": {"r²SCAN": {"rho_lambda_1e-16_ohm_m2": {"along a": 14.3, "along c": 7.18, "mean": 10.7}, "mean_speed_1e5_m_s": 7.51, "ballistic_conductance_1e15_S_m2": {"(0001)": 0.852, "(10-10)": 0.56, "(11-20)": 0.584, "(10-11)": 0.794}}, "PBEsol": {"rho_lambda_1e-16_ohm_m2": {"along a": 13.5, "along c": 7.3, "mean": 10.5}, "mean_speed_1e5_m_s": 7.05, "ballistic_conductance_1e15_S_m2": {"(0001)": 0.843, "(10-10)": 0.582, "(11-20)": 0.608, "(10-11)": 0.802}}, "LAK": {"rho_lambda_1e-16_ohm_m2": {"along a": 13.7, "along c": 7.23, "mean": 10.6}, "mean_speed_1e5_m_s": 7.33, "ballistic_conductance_1e15_S_m2": {"(0001)": 0.847, "(10-10)": 0.574, "(11-20)": 0.599, "(10-11)": 0.803}}, "HSE06": {"rho_lambda_1e-16_ohm_m2": {"along a": 14.5, "along c": 7.1, "mean": 10.8}, "mean_speed_1e5_m_s": 9.38, "ballistic_conductance_1e15_S_m2": {"(0001)": 0.87, "(10-10)": 0.557, "(11-20)": 0.579, "(10-11)": 0.791}}, "r²SCAN with spin–orbit coupling": {"rho_lambda_1e-16_ohm_m2": {"along a": 14.3, "along c": 7.2, "mean": 10.8}, "mean_speed_1e5_m_s": 7.47, "ballistic_conductance_1e15_S_m2": {"(0001)": 0.85, "(10-10)": 0.557, "(11-20)": 0.581, "(10-11)": 0.791}}}, "at_0_K": {"Hall_coefficient_1e-10_m3_C": {"r²SCAN": {"equal_mean_free_paths": {"field along a": -0.091, "field along c": -2.68, "mean": -0.954}, "equal_relaxation_times": {"field along a": 0.219, "field along c": -2.9, "mean": -0.821}}}, "largest_change_of_a_component_with_finer_meshes_and_sheets_in_r²SCAN": {"equal_mean_free_paths": {"1e-10_m3_C": 0.029, "percent_of_the_largest_component": 1.1}, "equal_relaxation_times": {"1e-10_m3_C": 0.006, "percent_of_the_largest_component": 0.2}}}, "copper_calculated_likewise": {"Hall_coefficient_at_295_K_1e-10_m3_C": {"with_the_phonons'_scattering": {"r²SCAN": -0.399, "PBEsol": -0.389, "RPBE": -0.477}, "equal_mean_free_paths": {"r²SCAN": -0.357, "PBEsol": -0.358, "LAK": -0.35, "HSE06": -0.375}, "equal_relaxation_times": {"r²SCAN": -0.452, "PBEsol": -0.453, "LAK": -0.444, "HSE06": -0.472}}, "transverse_magnetoresistance_at_100_T_nm_percent": {"r²SCAN": 0.027, "PBEsol": 0.027, "LAK": 0.027, "HSE06": 0.028}}, "structure_in_r²SCAN": {"conventional_cell": {"lengths_A": [5.2156, 5.2156, 3.9839], "angles_deg": [90.0, 90.0, 120.0]}, "primitive_vectors_A": [[5.2156, 0.0, 0.0], [-2.6078, 4.5169, 0.0], [0.0, 0.0, 3.9839]], "fractional_sites": [["Sr", 0.0, 0.0, 0.0], ["Cu", 0.3333, 0.6667, 0.0], ["Cu", 0.6667, 0.3333, 0.0], ["Cu", 0.5, 0.0, 0.5], ["Cu", 0.0, 0.5, 0.5], ["Cu", 0.5, 0.5, 0.5]]}, "notes_on_the_results": {"doubts": ["For a field along at least one axis, the Hall coefficient's sign depends on the scattering."]}, "run_times": ["r²SCAN relaxation of the crystal, with a search for lower electronic states, in our DFT code (6 atoms): 101 s on 32 vCPUs (Intel Xeon).", "r²SCAN Fermi sheets at 295 K, with their orbits in a magnetic field, in our DFT code, in which at least one calculation stopped for want of memory: 31 s on 16 vCPUs (Intel Xeon).", "r²SCAN Fermi sheets at 295 K, with their orbits in a magnetic field, in our DFT code (6 atoms): 55 s on 16 vCPUs (AMD EPYC).", "r²SCAN Fermi sheets at 0 K, with their orbits in a magnetic field, in our DFT code, 2 runs (6 atoms): 60 to 113 s each on 16 vCPUs (AMD EPYC 9755, Intel Xeon).", "PBEsol Fermi sheets at 295 K, with their orbits in a magnetic field, in our DFT code, in which at least one calculation stopped for want of memory: 58 s on 16 vCPUs (Intel Xeon).", "PBEsol Fermi sheets at 295 K, with their orbits in a magnetic field, in our DFT code (6 atoms): 49 s on 16 vCPUs (AMD EPYC 9755).", "LAK Fermi sheets at 295 K, with their orbits in a magnetic field, in our DFT code, in which at least one calculation stopped for want of memory: 23 s on 16 vCPUs (AMD EPYC).", "LAK Fermi sheets at 295 K, with their orbits in a magnetic field, in our DFT code (6 atoms): 37 s on 16 vCPUs (AMD EPYC).", "HSE06 Fermi sheets at 295 K, with their orbits in a magnetic field, in our DFT code, in which at least one calculation stopped for want of memory: 35 s on 16 vCPUs (AMD EPYC).", "HSE06 Fermi sheets at 295 K, with their orbits in a magnetic field, in our DFT code (6 atoms): 48 s on 16 vCPUs (AMD EPYC).", "r²SCAN with spin–orbit coupling Fermi sheets at 295 K, with their orbits in a magnetic field, in our DFT code, in which at least one calculation stopped for want of memory: 124 s on 16 vCPUs (Intel Xeon).", "r²SCAN with spin–orbit coupling Fermi sheets at 295 K, with their orbits in a magnetic field, in our DFT code (6 atoms): 74 s on 16 vCPUs (Intel Xeon).", "r²SCAN Fermi sheets at 295 K, for the sum over their triangles, in our DFT code (6 atoms): 147 s on 16 vCPUs (AMD EPYC).", "PBEsol Fermi sheets at 295 K, for the sum over their triangles, in our DFT code (6 atoms): 49 s on 16 vCPUs (Intel Xeon).", "LAK Fermi sheets at 295 K, for the sum over their triangles, in our DFT code (6 atoms): 27 s on 16 vCPUs (AMD EPYC).", "HSE06 Fermi sheets at 295 K, for the sum over their triangles, in our DFT code (6 atoms): 78 s on 16 vCPUs (Intel Xeon).", "r²SCAN with spin–orbit coupling Fermi sheets at 295 K, for the sum over their triangles, in our DFT code (6 atoms): 79 s on 16 vCPUs (Intel Xeon)."]}